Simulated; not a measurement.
{"formula": "Ga2Se3", "space_group": "Cc", "property": "Bader charges", "method": {"name": "r²SCAN, with Bader's analysis of the density", "program": "our DFT code", "known_error": "In our tests on over 100 crystals, our DFT code's and VASP's mean charges of an element differed by 0.01 e in the median, and by about 0.3 e at most, in perchlorates, where our DFT code's match a calculation with all the electrons."}, "notes": ["A Bader charge is not an oxidation state: in a salt it's usually smaller, and in an alloy it also counts how the atoms share the space.", "Our own script averages the atoms' charges, and gives any maximum of the density on a bond between two like atoms of a non-metal or metalloid to those atoms.", "The remaining notes are on the crystal's structure and ground state.", "The gap in r²SCAN is typically 20 to 30% too narrow, by our tests."], "caution": "The crystal's structure or ground state is in some doubt; see the notes after the results.", "values": {"mean_charges_e": {"Ga": 1.06, "Se": -0.71}, "mean_basin_volumes_Å3": {"Ga": 14.8, "Se": 32.2}}, "structure": {"cell": {"a": 6.727, "b": 11.827, "c": 6.695, "beta": 108.64}, "sites": [["Ga", "4a", 0, 0.0852, 0], ["Ga", "4a", 0.0321, 0.2512, 0.5035], ["Se", "4a", 0.1341, 0.4146, 0.3634], ["Se", "4a", 0.145, 0.2566, 0.8899], ["Se", "4a", 0.1619, 0.0781, 0.3851]], "relaxed_in": "r²SCAN", "starting_structure": "a measured one from the Crystallography Open Database"}, "ground_state": {"method": "r²SCAN", "program": "our DFT code", "energy_above_hull_meV_per_atom": 0, "magnetic_order": "none"}, "notes_on_the_results": {"notes": ["The remaining notes are on the crystal's structure and ground state.", "Only estimates put some other structures of this formula higher, so one may still be lower. They rest partly on a stored DFT result in VASP's r²SCAN, shifted by a fit to the scale of our DFT code's r²SCAN, and partly on a structure that a learned potential relaxed, and DFT didn't."]}, "run_times": {"this_property": ["Our DFT code, r²SCAN single point with Bader charges (10 atoms, 180 k-points): 46 s on 4 vCPUs (Intel Xeon)."]}}